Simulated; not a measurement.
{"formula": "YMnCo", "space_group": "Imma", "property": "plasma frequency and Fermi velocity", "method": {"name": "r²SCAN", "program": "The DFT code and BoltzTraP2 26.3.1", "known_error": "In our tests on 28 metals, its plasma frequencies missed the measured ones by 13% in the median and were mostly too high, most of all in the magnets Fe and FeSn, at 1.7 and 2.6 times the measured."}, "notes": ["BoltzTraP2 interpolated the bands from 320 irreducible k-points. The sums over the Fermi surface are at 300 K, without spin–orbit coupling. The plasma frequency is Drude's, unscreened. All electrons are taken to have one mean free path λ, which isn't calculated. Correlations that make electrons heavier are left out.", "These are the figures of the magnetic order that is given, and can change much with that order.", "The remaining notes are on the crystal's structure and ground state.", "r²SCAN puts the magnetic metals Cr, Fe and Co too low in energy beside many of their compounds, so one that has been made can seem unstable, most of all where that element is among its competing phases.", "r²SCAN can give a metal moments that are too large, or that the real one lacks, and can choose the wrong order.", "r²SCAN's large moments on Mn made several metals' volumes over 5% too large in our tests."], "values": {"plasma_frequency_eV": 3.21, "rms_fermi_velocity_1e5_m_per_s": 3.18, "resistivity_times_mean_free_path_1e-16_ohm_m2": 17.7, "lowest_plasma_frequency_eV": 2.92, "highest_plasma_frequency_eV": 3.51, "resistivity_times_mean_free_path_along_best_axis_1e-16_ohm_m2": 14.0, "resistivity_times_mean_free_path_along_worst_axis_1e-16_ohm_m2": 22.1, "spin_polarisation_of_current_percent": 15}, "structure": {"cell": {"a": 5.198, "b": 5.528, "c": 7.121}, "sites": [["Y", "4e", 0, 0.25, 0.6157], ["Mn", "4a", 0, 0, 0], ["Co", "4c", 0.25, 0.25, 0.25]], "relaxed_in": "r²SCAN", "starting_structure": "a calculated one from the Materials Project"}, "ground_state": {"method": "r²SCAN", "program": "dft", "energy_above_hull_meV_per_atom": 76, "magnetic_order": "ferromagnetic"}, "notes_on_the_results": {"notes": ["The plasma frequency is 3.51 eV along a, 3.18 along c and 2.92 along b, with a root mean square of 3.21.", "The resistivity times λ is 14.0 × 10⁻¹⁶ Ω m² along a, 18.9 along c and 22.1 along b, with a harmonic mean of 17.7.", "The mean plasma frequency is 2.43 eV for the majority spin and 2.09 eV for the minority spin, which add in squares. In these sums the two spins have 0.13 and 0.54 states per eV and atom, with root-mean-square velocities of 5.54 and 2.31 × 10⁵ m/s. With one relaxation time, the current's spin polarisation is 15%, in favour of the majority spin."]}, "run_times": {"this_property": ["r²SCAN single point with band energies, 3 runs (6 atoms, 10×10×10 k-mesh, spin-polarised): from 15 s (bands at 125 k-points) to 19 s (bands at 320 k-points) on 16 vCPUs (AMD EPYC), summing to 52 s.", "BoltzTraP2, band interpolation and Boltzmann transport, 2 runs (6 atoms, 13 bands): 12 s (125 irreducible k-points) and 12 s (320 irreducible k-points) on 4 vCPUs (Intel Xeon).", "Together these used 15 vCPU-minutes."]}}